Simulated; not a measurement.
{"formula": "AgAuIn2O4", "space_group": "P-6m2", "property": "dielectric response", "method": {"name": "r²SCAN perturbation theory, at 0 K", "program": "dft", "known_error": "In our tests against measurements, in r²SCAN, electronic permittivities were typically 5% off (81 crystals)."}, "notes": ["HSE06, or a U, can also open a gap in a crystal that is really a metal, and an insulator's response then doesn't apply to it.", "The remaining notes are on the crystal's structure and ground state.", "r²SCAN puts Cu's and Ag's filled d levels too high, so such a compound's gap is typically 0.8 to 1.5 eV too narrow, and can close."], "structure": {"cell": {"a": 3.301, "c": 12.506}, "sites": [["Ag", "1a", 0, 0, 0], ["Au", "1d", "1/3", "2/3", 0.5], ["In", "2i", "2/3", "1/3", 0.2519], ["O", "2g", 0, 0, 0.1667], ["O", "2h", "1/3", "2/3", 0.336]], "relaxed_in": "r²SCAN", "starting_structure": "a calculated one from the Open Quantum Materials Database"}, "values": {"static_permittivity": null, "electronic_permittivity": null, "ionic_permittivity": null, "refractive_index": null, "principal_refractive_indices": null, "birefringence": null, "reflectance_below_the_gap": null, "electronic_polarisability_Å3_per_formula_unit": null, "static_permittivity_tensor": null, "electronic_permittivity_tensor": null, "born_charges_e": null, "infrared_active_frequencies_cm-1": null, "permittivity_that_each_adds": null, "other_optical_frequencies_cm-1": null, "highest_polar_longitudinal_frequency_cm-1": null}, "ground_state": {"method": "r²SCAN", "program": "dft", "energy_above_hull_meV_per_atom": 19, "magnetic_order": "none"}, "notes_on_the_results": {"notes": ["No permittivity is given. In r²SCAN the crystal has no gap, so it screens a steady field completely.", "The crystal has no gap in r²SCAN, and a separate run found one of 0.73 eV in HSE06. Band gap in HSE06, with spin–orbit coupling: 0.59 eV, against 0.73 eV without it. With it the least direct gap is 1.94 eV."]}}